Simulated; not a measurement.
{"material": "V(110) on AlF₃(10−10) (rhombohedral trifluoride structure)", "family": "metal films on oxides and halides", "design": {"metal": "V(110)", "substrate": "AlF3(10-10)"}, "interface": "V(110) on AlF₃(10−10) (rhombohedral trifluoride structure)", "metal_structure": "bcc", "model": "A clean film on a clean face, at 0 K. It is strained to a common cell with at least six of its atoms to a layer, and never to a smaller one or a multiple of that, even where the two lattices match, so it usually meets the face at many different sites. The work of adhesion is the work to part them, or twice the metal's surface energy if that is less. The contact angle follows from it by the Young–Dupré equation.", "method": "r²SCAN+rVV10 with PAW at 450 eV, in the DFT code. The learned potential PET-MAD searched for the face's reconstruction and the film's placing, and DFT relaxed the lowest that it found, with the ceramic's lower half held and the film's outer layers rigid. There is no dipole correction. Each material's crystal and surface energy, and an insulator's band edges, were calculated once beforehand, and aren't among this design's timed runs.", "check_against_measurements": {"summary": "The work of adhesion was compared with published wetting, mostly read at second hand (Harding 1970, Ogino 1973, Li 1992, Gladkikh 2015, and others). Nearly all is of liquid drops, whose works were divided by 0.78, the median ratio of the liquids' measured tensions to the calculated surface energies. On 46 pairs, changes were 0.73 J/m² off, against 0.84 for predicting none, but changes of substrate alone were no better than predicting none, and Fe, Co and Ni on silica came out about 1 J/m² too low. So the least change is supported only for a change of metal. A single contact angle, fitted to all pairs, does better, at 0.60. Pairs that reacted in the laboratory were left out, though some are allowed here, such as Ti on MgO. The angle was not scored, and the height and the barrier are unchecked. Three pairs that were found later, on Y₂O₃ and BaTiO₃, were missed by 0.4 to 0.6 J/m², and leave those figures nearly as they are. Only 16 of the listed crystals were compared, so the rest are unchecked, as are films of Sb, Bi and compounds.", "properties": {"work of adhesion": {"bar": "missed, with an error in a change of 0.73 J/m² where at most 0.45 was allowed, and 73% of signs right where 80% were needed", "least_change_taken_as_resolved": "0.8 J/m²"}}, "failed": {"a work of adhesion's change between two substrates": "an error in a change of 0.68 J/m², against a bar of 0.45 and 0.60 for predicting no change"}}, "caution": "Some of these results are doubtful; see the notes after them.", "work_of_adhesion_J_per_m2": 1.39, "work_to_part_J_per_m2": 1.39, "work_to_part_before_sides_relax_J_per_m2": 3.54, "work_to_part_by_PET_MAD_J_per_m2": 1.04, "given_back_as_sides_relax_J_per_m2": {"film": 0.17, "ceramic": 1.98}, "contact_angle_degrees": 122, "metal_surface_energy_J_per_m2": 2.92, "ceramic_surface_energy_mean_of_both_faces_J_per_m2": 1.28, "first_layer_above_highest_ceramic_atom_angstrom": 1.36, "first_layer_to_nearest_ceramic_atom": {"V–F": {"least_angstrom": 2.0, "mean_angstrom": 2.45, "film_atoms": 19, "film_atoms_near_the_least": 12, "near_means_within_angstrom": 0.35}, "V–Al": {"least_angstrom": 2.52, "mean_angstrom": 3.08, "film_atoms": 19, "film_atoms_near_the_least": 7, "near_means_within_angstrom": 0.35}}, "in_the_top_angstrom_of_a_cell_of_the_bare_face": "2 F", "area_angstrom2": 120.0, "film_principal_strains": [0.0534, -0.0428], "angle_as_laid_between_film_shortest_in_plane_bond_and_face_shortest_repeat_degrees": 30.0, "k_mesh": [5, 1, 1], "electron_barrier_with_HSE06_edges_eV": 3.18, "ceramic_HSE06_gap_on_its_mesh_eV": 10.71, "barrier_range_over_the_middle_atoms_eV": 1.46, "barrier_definition": "The bulk's HSE06 conduction edge, lined up on the electrostatic potential at the slab's middle atoms, less the slab's r²SCAN+rVV10 Fermi level. The range is the span of those atoms' line-ups. That span is between single sites of a thin, relaxed slab, and isn't the mean's error. In 173 test designs the innermost atoms alone moved the mean by at most about 0.25 eV.", "bulk_HSE06_and_r2SCAN_edges_seconds_on_16_CPUs": 45, "crystals": ["AlF₃ is indexed in R-3c, with a = 4.802 Å, c = 12.491 Å, as DFT relaxed it. It started from the Crystallography Open Database's entry 1000467, which PET-MAD relaxed first."], "structure_relaxed_by_PET_MAD": {"cell_angstrom": [[-1.723, 4.482, 0.0], [-23.319, -8.964, 0.0], [0.0, 0.0, 27.643]], "elements": ["F", "F", "F", "F", "F", "F", "Al", "Al", "Al", "Al", "F", "F", "F", "F", "F", "F", "F", "F", "F", "F", "F", "F", "Al", "Al", "Al", "Al", "F", "F", "F", "F", "F", "F", "F", "F", "F", "F", "F", "F", "Al", "Al", "Al", "Al", "F", "F", "F", "F", "F", "F", "F", "F", "F", "F", "F", "F", "Al", "Al", "Al", "Al", "F", "F", "F", "F", "F", "F", "F", "F", "F", "F", "F", "F", "Al", "Al", "Al", "Al", "F", "F", "F", "F", "F", "F", "F", "F", "F", "F", "F", "F", "Al", "Al", "Al", "Al", "F", "F", "F", "F", "F", "F", "V", "V", "V", "V", "V", "V", "V", "V", "V", "V", "V", "V", "V", "V", "V", "V", "V", "V", "V", "V", "V", "V", "V", "V", "V", "V", "V", "V", "V", "V", "V", "V", "V", "V", "V", "V", "V", "V", "V", "V", "V", "V", "V", "V", "V", "V", "V", "V", "V", "V", "V", "V", "V", "V", "V", "V", "V", "V", "V", "V", "V", "V", "V", "V", "V", "V", "V", "V", "V", "V", "V", "V", "V", "V", "V", "V"], "positions_angstrom": [[-9.545, -3.097, 5.5], [-21.205, -7.579, 5.5], [-5.054, 2.615, 5.503], [-16.714, -1.867, 5.503], [-7.877, 0.176, 6.797], [-19.537, -4.306, 6.797], [-4.026, -1.445, 6.904], [-15.685, -5.927, 6.904], [-11.508, 0.614, 6.903], [-23.168, -3.868, 6.903], [-1.625, 1.316, 6.797], [-13.285, -3.166, 6.797], [-11.884, -1.04, 6.922], [-23.544, -5.522, 6.922], [-5.413, -0.468, 6.921], [-17.072, -4.95, 6.921], [-6.192, 1.727, 7.905], [-17.852, -2.755, 7.905], [-10.993, -3.19, 7.902], [-22.653, -7.672, 7.902], [-3.051, -0.632, 8.058], [-14.711, -5.113, 8.058], [-0.953, 2.166, 8.077], [-12.613, -2.316, 8.077], [-6.809, -0.006, 8.078], [-18.469, -4.488, 8.078], [-10.241, 0.665, 8.059], [-21.901, -3.817, 8.059], [-7.124, -1.751, 8.369], [-18.784, -6.233, 8.369], [-2.355, 3.25, 8.37], [-14.015, -1.231, 8.37], [-1.512, 0.986, 9.309], [-13.172, -3.496, 9.309], [-8.015, 0.495, 9.309], [-19.675, -3.987, 9.309], [-11.724, -1.414, 9.477], [-23.383, -5.896, 9.477], [-7.773, -2.988, 9.477], [-19.433, -7.47, 9.477], [-1.943, -0.747, 9.477], [-13.603, -5.229, 9.477], [-5.545, -0.08, 9.477], [-17.205, -4.562, 9.477], [-4.12, 2.014, 9.749], [-15.78, -2.468, 9.749], [-9.263, -2.014, 9.749], [-20.922, -6.496, 9.749], [-10.149, 0.241, 10.597], [-21.814, -4.257, 10.604], [-3.273, -0.254, 10.6], [-14.937, -4.73, 10.6], [-6.985, -2.147, 10.872], [-18.664, -6.649, 10.892], [-4.753, 0.73, 10.845], [-16.414, -3.764, 10.85], [-10.612, -1.47, 10.859], [-22.259, -5.975, 10.853], [-2.511, 3.638, 10.855], [-14.207, -0.816, 10.914], [-11.061, -3.171, 11.176], [-22.683, -7.696, 11.158], [-6.229, 1.723, 11.124], [-17.91, -2.805, 11.116], [-5.387, -0.517, 11.991], [-17.036, -5.055, 11.987], [-11.925, -0.91, 11.972], [-23.561, -5.465, 12.005], [-4.018, 1.526, 12.309], [-15.716, -2.853, 12.266], [-23.328, -8.963, 12.226], [-11.683, -4.432, 12.285], [-7.522, 2.241, 12.214], [-19.178, -2.308, 12.227], [-9.533, -1.518, 12.348], [-21.181, -6.099, 12.353], [-8.024, 0.514, 12.526], [-19.729, -4.042, 12.47], [-1.53, 0.957, 12.517], [-13.22, -3.516, 12.582], [-2.462, 3.208, 13.258], [-14.04, -1.259, 13.399], [-7.168, -1.774, 13.296], [-18.788, -6.304, 13.336], [-10.99, -3.584, 13.715], [-22.65, -8.286, 13.74], [-8.587, -0.749, 13.649], [-20.243, -5.29, 13.622], [-2.815, 1.496, 13.63], [-14.588, -3.048, 13.625], [-6.506, 2.15, 13.683], [-18.194, -2.558, 13.726], [-3.36, -0.203, 14.143], [-15.13, -4.797, 13.749], [-11.698, -1.228, 14.507], [-21.711, -4.215, 14.282], [-15.247, 0.611, 16.084], [-13.299, -1.177, 15.743], [-12.878, 1.676, 15.631], [-17.574, -0.405, 15.599], [-15.678, -2.229, 16.063], [-20.051, -1.497, 15.837], [-18.026, -3.255, 15.621], [-22.409, -2.78, 15.858], [-20.305, -4.388, 16.006], [-24.776, -3.933, 15.682], [-22.686, -5.611, 15.867], [-27.087, -5.254, 15.8], [-26.736, -2.352, 16.067], [-29.461, -6.586, 15.62], [-29.146, -3.63, 15.894], [-31.889, -7.716, 15.816], [-31.525, -4.878, 16.022], [-34.154, -8.933, 15.78], [-33.92, -6.061, 16.098], [-15.121, 2.056, 17.907], [-13.082, 0.354, 17.857], [-11.049, -1.308, 17.871], [-17.51, 0.861, 17.903], [-15.469, -0.786, 17.959], [-19.866, -0.229, 17.866], [-17.85, -1.914, 17.827], [-22.229, -1.417, 17.893], [-20.173, -3.022, 17.906], [-24.587, -2.609, 17.868], [-22.547, -4.249, 17.865], [-26.963, -3.846, 17.887], [-24.886, -5.422, 17.905], [-29.312, -5.036, 17.852], [-27.25, -6.66, 17.865], [-31.678, -6.244, 17.891], [-29.606, -7.857, 17.847], [-34.073, -7.479, 17.946], [-31.989, -9.055, 17.919], [-15.292, 0.651, 20.039], [-13.249, -1.0, 20.039], [-12.928, 1.831, 20.039], [-17.656, -0.528, 20.039], [-15.613, -2.179, 20.039], [-20.02, -1.708, 20.039], [-17.977, -3.359, 20.039], [-22.384, -2.887, 20.039], [-20.341, -4.538, 20.039], [-24.748, -4.066, 20.039], [-22.705, -5.718, 20.039], [-27.112, -5.246, 20.039], [-26.792, -2.415, 20.039], [-29.476, -6.425, 20.039], [-29.156, -3.595, 20.039], [-31.84, -7.605, 20.039], [-31.52, -4.774, 20.039], [-34.204, -8.784, 20.039], [-33.884, -5.954, 20.039], [-15.132, 2.067, 22.143], [-13.089, 0.415, 22.143], [-11.045, -1.236, 22.143], [-17.496, 0.887, 22.143], [-15.453, -0.764, 22.143], [-19.86, -0.292, 22.143], [-17.817, -1.943, 22.143], [-22.224, -1.472, 22.143], [-20.181, -3.123, 22.143], [-24.588, -2.651, 22.143], [-22.545, -4.302, 22.143], [-26.952, -3.83, 22.143], [-24.909, -5.482, 22.143], [-29.316, -5.01, 22.143], [-27.273, -6.661, 22.143], [-31.68, -6.189, 22.143], [-29.637, -7.841, 22.143], [-34.044, -7.369, 22.143], [-32.001, -9.02, 22.143]]}, "structure_relaxed_by_DFT": {"cell_angstrom": [[-1.723, 4.482, 0.0], [-23.319, -8.964, 0.0], [0.0, 0.0, 27.643]], "elements": ["F", "F", "F", "F", "F", "F", "Al", "Al", "Al", "Al", "F", "F", "F", "F", "F", "F", "F", "F", "F", "F", "F", "F", "Al", "Al", "Al", "Al", "F", "F", "F", "F", "F", "F", "F", "F", "F", "F", "F", "F", "Al", "Al", "Al", "Al", "F", "F", "F", "F", "F", "F", "F", "F", "F", "F", "F", "F", "Al", "Al", "Al", "Al", "F", "F", "F", "F", "F", "F", "F", "F", "F", "F", "F", "F", "Al", "Al", "Al", "Al", "F", "F", "F", "F", "F", "F", "F", "F", "F", "F", "F", "F", "Al", "Al", "Al", "Al", "F", "F", "F", "F", "F", "F", "V", "V", "V", "V", "V", "V", "V", "V", "V", "V", "V", "V", "V", "V", "V", "V", "V", "V", "V", "V", "V", "V", "V", "V", "V", "V", "V", "V", "V", "V", "V", "V", "V", "V", "V", "V", "V", "V", "V", "V", "V", "V", "V", "V", "V", "V", "V", "V", "V", "V", "V", "V", "V", "V", "V", "V", "V", "V", "V", "V", "V", "V", "V", "V", "V", "V", "V", "V", "V", "V", "V", "V", "V", "V", "V", "V"], "positions_angstrom": [[-9.545, -3.097, 5.5], [-21.205, -7.579, 5.5], [-5.054, 2.615, 5.503], [-16.714, -1.867, 5.503], [-7.877, 0.176, 6.797], [-19.537, -4.306, 6.797], [-4.026, -1.445, 6.904], [-15.685, -5.927, 6.904], [-11.508, 0.614, 6.903], [-23.168, -3.868, 6.903], [-1.625, 1.316, 6.797], [-13.285, -3.166, 6.797], [-11.884, -1.04, 6.922], [-23.544, -5.522, 6.922], [-5.413, -0.468, 6.921], [-17.072, -4.95, 6.921], [-6.192, 1.727, 7.905], [-17.852, -2.755, 7.905], [-10.993, -3.19, 7.902], [-22.653, -7.672, 7.902], [-3.051, -0.632, 8.058], [-14.711, -5.113, 8.058], [-0.953, 2.166, 8.077], [-12.613, -2.316, 8.077], [-6.809, -0.006, 8.078], [-18.469, -4.488, 8.078], [-10.241, 0.665, 8.059], [-21.901, -3.817, 8.059], [-7.124, -1.751, 8.369], [-18.784, -6.233, 8.369], [-2.355, 3.25, 8.37], [-14.015, -1.231, 8.37], [-1.512, 0.986, 9.309], [-13.172, -3.496, 9.309], [-8.015, 0.495, 9.309], [-19.675, -3.987, 9.309], [-11.724, -1.414, 9.477], [-23.383, -5.896, 9.477], [-7.773, -2.988, 9.477], [-19.433, -7.47, 9.477], [-1.943, -0.747, 9.477], [-13.603, -5.229, 9.477], [-5.545, -0.08, 9.477], [-17.205, -4.562, 9.477], [-4.12, 2.014, 9.749], [-15.78, -2.468, 9.749], [-9.263, -2.014, 9.749], [-20.922, -6.496, 9.749], [-10.152, 0.24, 10.575], [-21.815, -4.256, 10.58], [-3.274, -0.252, 10.574], [-14.942, -4.735, 10.579], [-6.97, -2.15, 10.844], [-18.634, -6.647, 10.855], [-4.751, 0.73, 10.864], [-16.412, -3.768, 10.868], [-10.61, -1.466, 10.879], [-22.265, -5.97, 10.874], [-2.505, 3.658, 10.835], [-14.201, -0.81, 10.876], [-11.051, -3.169, 11.158], [-22.68, -7.685, 11.165], [-6.229, 1.712, 11.122], [-17.902, -2.807, 11.124], [-5.369, -0.533, 11.964], [-17.024, -5.059, 11.986], [-11.933, -0.899, 11.95], [-23.575, -5.448, 11.981], [-4.0, 1.506, 12.303], [-15.702, -2.898, 12.275], [-23.337, -8.954, 12.245], [-11.692, -4.422, 12.271], [-7.525, 2.235, 12.22], [-19.182, -2.312, 12.231], [-9.533, -1.496, 12.342], [-21.195, -6.041, 12.35], [-8.063, 0.536, 12.512], [-19.728, -4.036, 12.456], [-1.532, 0.969, 12.488], [-13.216, -3.47, 12.497], [-2.478, 3.206, 13.233], [-14.085, -1.243, 13.329], [-7.15, -1.707, 13.253], [-18.824, -6.323, 13.268], [-11.014, -3.603, 13.701], [-22.645, -8.277, 13.736], [-8.576, -0.738, 13.672], [-20.223, -5.278, 13.643], [-2.794, 1.487, 13.651], [-14.536, -3.018, 13.63], [-6.485, 2.146, 13.662], [-18.209, -2.479, 13.728], [-3.341, -0.22, 14.127], [-14.977, -4.788, 13.824], [-11.761, -1.299, 14.507], [-21.824, -4.223, 14.361], [-15.311, 0.449, 16.053], [-13.313, -1.286, 15.811], [-12.949, 1.591, 15.653], [-17.695, -0.476, 15.603], [-15.712, -2.364, 16.112], [-20.15, -1.49, 15.869], [-18.125, -3.28, 15.636], [-22.425, -2.785, 15.855], [-20.373, -4.432, 16.012], [-24.885, -3.916, 15.71], [-22.692, -5.632, 15.869], [-27.113, -5.237, 15.798], [-26.816, -2.331, 16.099], [-29.48, -6.775, 15.634], [-29.175, -3.665, 15.908], [-31.89, -7.913, 15.889], [-31.527, -5.027, 16.049], [-34.221, -9.009, 15.804], [-33.924, -6.192, 16.113], [-15.149, 1.973, 17.894], [-13.12, 0.311, 17.84], [-11.083, -1.351, 17.864], [-17.547, 0.824, 17.905], [-15.489, -0.847, 17.962], [-19.921, -0.218, 17.89], [-17.902, -1.91, 17.804], [-22.256, -1.409, 17.903], [-20.207, -3.0, 17.917], [-24.617, -2.598, 17.865], [-22.592, -4.251, 17.87], [-26.991, -3.819, 17.885], [-24.943, -5.408, 17.921], [-29.324, -5.071, 17.855], [-27.314, -6.666, 17.876], [-31.71, -6.292, 17.924], [-29.644, -7.936, 17.865], [-34.091, -7.524, 17.958], [-32.03, -9.117, 17.911], [-15.321, 0.662, 19.97], [-13.278, -0.989, 19.97], [-12.957, 1.841, 19.97], [-17.685, -0.517, 19.97], [-15.642, -2.169, 19.97], [-20.049, -1.697, 19.97], [-18.006, -3.348, 19.97], [-22.413, -2.876, 19.97], [-20.37, -4.528, 19.97], [-24.777, -4.056, 19.97], [-22.733, -5.707, 19.97], [-27.141, -5.235, 19.97], [-26.82, -2.404, 19.97], [-29.505, -6.415, 19.97], [-29.184, -3.584, 19.97], [-31.869, -7.594, 19.97], [-31.548, -4.763, 19.97], [-34.233, -8.773, 19.97], [-33.912, -5.943, 19.97], [-15.161, 2.077, 22.074], [-13.117, 0.426, 22.074], [-11.074, -1.225, 22.074], [-17.525, 0.898, 22.074], [-15.481, -0.753, 22.074], [-19.889, -0.282, 22.074], [-17.845, -1.933, 22.074], [-22.253, -1.461, 22.074], [-20.209, -3.112, 22.074], [-24.617, -2.64, 22.074], [-22.573, -4.292, 22.074], [-26.981, -3.82, 22.074], [-24.937, -5.471, 22.074], [-29.345, -4.999, 22.074], [-27.301, -6.65, 22.074], [-31.708, -6.179, 22.074], [-29.665, -7.83, 22.074], [-34.072, -7.358, 22.074], [-32.029, -9.009, 22.074]]}, "notes_on_the_results": {"warnings": ["This interface has reacted: the film has pulled 1 F out of place, breaking each one's shortest bond to the ceramic. So these works are not those of an intact interface."]}, "run_times": ["search of a film's placings with PET-MAD (172 atoms): 237 s on 16 vCPUs (AMD EPYC).", "r²SCAN+rVV10 relaxation of a slab, 6 runs (76 to 172 atoms): 80 to 609 s each on 16 vCPUs (AMD EPYC, Intel Xeon).", "r²SCAN+rVV10 levels of a slab (172 atoms): 120 s on 16 vCPUs (AMD EPYC)."]}